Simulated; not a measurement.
{"formula": "Ca4As2Se", "space_group": "Fd-3m", "property": "dielectric response", "method": {"name": "r²SCAN perturbation theory for the field, and r²SCAN+rVV10 finite displacements for the vibrations, at 0 K", "program": "dft", "known_error": "In our tests against measurements, in r²SCAN, electronic permittivities of main-group and closed-shell compounds were typically 4% too high (65 crystals), and static ones under 20 were 4% off (85, mostly measured at room temperature)."}, "notes": ["In our tests on crystals that have gaps under 1.5 eV and no Pb or Bi, the electronic permittivity was up to 40% off.", "The indices and the reflectance, at normal incidence, hold well below the gap and above the vibrations, and the polarisability is by Clausius and Mossotti's relation.", "Tensors have x along a and y in the plane of a and b, and a Born tensor is that of the atom at its site's listed position, with a row for each direction of the field.", "The listed frequencies are harmonic, at Γ and transverse, with each degenerate set given once. Stability away from Γ wasn't calculated.", "The remaining notes are on the crystal's structure and ground state.", "The gap in r²SCAN+rVV10 is typically 20 to 30% too narrow, by our tests."], "caution": "Some of these results are doubtful; see the notes after them.", "values": {"static_permittivity": 9.01, "electronic_permittivity": 5.11, "ionic_permittivity": 3.9, "refractive_index": 2.26, "principal_refractive_indices": [2.26, 2.26, 2.26], "birefringence": 0.0, "reflectance_below_the_gap": 0.149, "electronic_polarisability_Å3_per_formula_unit": 31.3, "static_permittivity_tensor": [[9.01, 0, 0], [0, 9.01, 0], [0, 0, 9.01]], "electronic_permittivity_tensor": [[5.11, 0, 0], [0, 5.11, 0], [0, 0, 5.11]], "born_charges_e": [{"site": "Ca", "mean": 1.9, "tensor": [[1.9, 0.09, 0.09], [0.09, 1.9, 0.09], [0.09, 0.09, 1.9]]}, {"site": "As", "mean": -2.64, "tensor": [[-2.64, -0.26, -0.26], [-0.26, -2.64, -0.26], [-0.26, -0.26, -2.64]]}, {"site": "Se", "mean": -2.34}], "infrared_active_frequencies_cm-1": [77, 146, 202, 220], "permittivity_that_each_adds": [0.7, 0.12, 2.86, 0.23], "other_optical_frequencies_cm-1": [60, 90, 122, 150, 158, 165, 191, 193, 202, 228, 244, 259], "highest_polar_longitudinal_frequency_cm-1": 260}, "structure": {"origin_choice": 2, "cell": {"a": 12.198}, "sites": [["Ca", "32e", 0.2368, 0.2368, 0.2368], ["As", "16c", 0, 0, 0], ["Se", "8b", 0.375, 0.375, 0.375]], "relaxed_in": "r²SCAN+rVV10", "starting_structure": "a calculated one from the Alexandria database"}, "ground_state": {"method": "r²SCAN+rVV10", "program": "dft", "energy_above_hull_meV_per_atom": 128, "magnetic_order": "none"}, "notes_on_the_results": {"notes": ["The least direct gap is only 1.36 eV in r²SCAN+rVV10, whose gaps are usually too narrow, so the electronic permittivity and the figures that grow with it may be too large. In our tests r²SCAN's ε∞ was 7% above measurement in GaAs, but 29% in Cu₂O, whose band edge has d states.", "Of the 3.90 that the ions add to the mean permittivity, 2.86 comes from the vibration at 202 cm⁻¹ (kinetic energy 50% Ca and 49% As) and 0.70 from that at 77 cm⁻¹ (40% Se, 32% Ca and 28% As). The polar vibrations' mean frequency, weighted by what each adds and taken over inverse squares, is 141 cm⁻¹.", "The lowest optical vibration's kinetic energy is 65% As and 35% Ca, and the highest one's 100% Ca.", "The structure's symmetry forbids piezoelectricity."]}, "run_times": {"this_property": ["r²SCAN+rVV10 finite-difference Γ-point phonons with their ground state (14 atoms, 4×4×4 k-mesh): 55 s on 16 vCPUs (Intel Xeon).", "r²SCAN DFPT permittivity and Born charges with their ground state (14 atoms, 4×4×4 k-mesh, further k-points of its own for the field's response): 18 s on 16 vCPUs (Intel Xeon).", "Together these used 19 vCPU-minutes."]}}